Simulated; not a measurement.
{"formula": "BaSrTiO4", "space_group": "I4mm", "property": "spin–orbit splittings at the band edges", "method": {"name": "r²SCAN with spin–orbit coupling", "program": "dft", "known_error": "In our tests on 11 semiconductors with no atom heavier than tellurium, r²SCAN's split-off energies were typically 5% under the measured ones (in Carrier and Wei, arXiv:cond-mat/0403409), while its gaps are usually too narrow, and its spin splittings have had only one test against measurement (Sakano et al., arXiv:1205.3005)."}, "notes": ["The bands, and so the gap, were made self-consistent with spin–orbit coupling, with no atom moved.", "Coordinates of k are in the reciprocal axes of the conventional cell.", "The remaining notes are on the crystal's structure and ground state.", "The gap in r²SCAN is typically 20 to 30% too narrow, by our tests."], "values": {"r²SCAN_gap_without_the_coupling_eV": 2.34, "r²SCAN_gap_with_the_coupling_eV": 2.32, "valence_top_at": "near k = (0.26, 0, 0.01)", "conduction_bottom_at": "Γ", "valence_spin_splitting_meV": 48, "conduction_spin_splitting_meV": 0, "conduction_spin_splitting_coefficient_α_eV_Å": "under 0.05"}, "structure": {"cell": {"a": 3.95, "c": 13}, "sites": [["Ba", "2a", 0, 0, 0], ["Sr", "2a", 0, 0, 0.2888], ["Ti", "2a", 0, 0, 0.6498], ["O", "2a", 0, 0, 0.4952], ["O", "2a", 0, 0, 0.8003], ["O", "4b", 0, 0.5, 0.1524]], "relaxed_in": "r²SCAN", "starting_structure": "a calculated one from the Alexandria database"}, "ground_state": {"method": "r²SCAN", "program": "dft", "energy_above_hull_meV_per_atom": 24, "magnetic_order": "none"}, "notes_on_the_results": {"notes": ["Without the coupling, neither edge is a threefold level that lies clear of the other bands, so no split-off energy is given.", "Spins at the valence edge: the band's two branches lie 48 meV apart. The edge is a valley away from the k-points at which time reversal makes them meet, so it has no linear coefficient. Of such points the band comes nearest to the edge at the zone-boundary point k = (0.5, 0.5, 0), 24 meV lower, near which its branches part by 2αk, with α of 0.05 eV Å along [1 1 0] and next to nothing across it.", "Spins at the conduction edge: the band's two branches lie within 1 meV of each other. Near Γ they have no splitting that is linear in k, or one with a coefficient under 0.05 eV Å."]}, "run_times": {"this_property": ["r²SCAN+SOC single point with band energies (7 atoms, 100 k-points, with a search for the band edges over many further k-points): 13 s on 16 vCPUs (AMD EPYC)."]}}